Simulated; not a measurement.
{"formula": "YbP", "space_group": "Fm-3m", "property": "relaxed structure and ground state", "method": {"name": "revPBE", "program": "dft", "in_general": "The crystal is relaxed with density functional theory in a plane-wave PAW code, using revPBE, a GGA functional, with spin. DFT starts from a learned potential's guess (PET-MAD or PET-OMat) where that lies near the starting structure, and from the starting structure too where the guess goes far. A few collinear magnetic orders are tried wherever a moment survives, and the relaxation keeps the starting symmetry unless such an order lowers it. All this is at 0 K, for perfectly ordered crystals, without zero-point energy, spin–orbit coupling, a Hubbard U or long-range dispersion forces."}, "notes": ["Yb's 4f electrons are in the valence. Functionals often place such levels poorly, and we haven't tested revPBE on them."], "structure": {"cell": {"a": 5.667}, "sites": [["Yb", "4a", 0, 0, 0], ["P", "4b", 0.5, 0.5, 0.5]], "relaxed_in": "revPBE", "starting_structure": "a calculated one from the Materials Project", "before_relaxation": {"space_group": "Fm-3m", "cell": {"a": 5.8}, "sites": [["Yb", "4a", 0, 0, 0], ["P", "4b", 0.5, 0.5, 0.5]]}}, "values": {"volume_Å3_per_atom": 22.75, "density_g_per_cm3": 7.45, "formation_energy_eV_per_atom": -1.143, "band_gap_eV": 0.0, "magnetic_order": "none"}, "notes_on_the_results": {"notes": ["Relaxed YbP: space group Fm-3m, 2 atoms in the primitive cell, 22.75 Å³ per atom, 7.45 g/cm³", "Neighbours: Yb has 6 P at 2.83 Å [YbP₆ octahedron]. P has 6 Yb at 2.83 Å.", "Formation energy: −1.143 eV per atom, from fcc Yb (space group Fm-3m) and black P (space group Cmce; measured enthalpies usually start from red P or else from white P, which lies higher).", "Magnetism: no moments. No lower state came from starting with parallel or opposed spins.", "Band gap (revPBE): none, so it is a metal. The density of states at the Fermi level, averaged over about 0.1 eV, is 1.64 per eV per atom."]}, "run_times": {"this_calculation": ["revPBE single point, 8 runs: from 1 s (2 atoms, 11×11×11 k-mesh, light settings) to 23 s (4 atoms, 864 k-points, spin-polarised, light settings) on 4 vCPUs (AMD EPYC), summing to 59 s.", "revPBE relaxation, 2 runs (2 atoms): 8 s (12×12×12 k-mesh, 5 steps) and 8 s (17×17×17 k-mesh, 4 steps) on 4 vCPUs (AMD EPYC).", "revPBE single point with band energies (2 atoms, 1,024 k-points, bands at 145 k-points): 2 s on 4 vCPUs (AMD EPYC).", "Together these used 5.1 vCPU-minutes."]}}